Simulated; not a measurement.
{"formula": "Sc2Ir5GeSi2", "space_group": "P4/mbm", "property": "electric field gradients and quadrupole couplings", "method": {"name": "r²SCAN", "program": "dft", "known_error": "These runs use's own PAW data, which differ from the ground state's."}, "notes": ["The gradients are for atoms at rest. Vzz is the tensor's principal value of largest size. A coupling is the size of eQVzz/h, for the isotope's tabulated quadrupole moment Q (Stone, IAEA, INDC(NDS)-0833, 2021). A site's number counts its element's sites in the structure's order.", "Spin–orbit coupling is left out, which can move the gradients at and beside Ir. In our tests it moved some heavy elements' by next to nothing, and Bi's in Bi₂Se₃ by over half."], "caution": "Some of these results are doubtful; see the notes after them.", "structure": {"cell": {"a": 9.327, "c": 3.48}, "sites": [["Sc", "4g", 0.1732, 0.6732, 0], ["Ir", "2c", 0, 0.5, 0.5], ["Ir", "8j", 0.0705, 0.2071, 0.5], ["Ge", "2a", 0, 0, 0], ["Si", "4g", 0.3738, 0.8738, 0]], "relaxed_in": "r²SCAN", "starting_structure": "a calculated one from the Alexandria database"}, "values": {"sites": {"Sc": {"Vzz_1e21_V_per_m2": 3.14, "asymmetry": 0.14, "isotope": "45Sc", "quadrupole_coupling_size_MHz": 16.7, "highest_NQR_line_MHz": 3.57}, "Ir1": {"Vzz_1e21_V_per_m2": 12.5, "asymmetry": 0.76, "Vzz_axis": "along c", "isotope": "191Ir", "quadrupole_coupling_size_MHz": 247, "highest_NQR_line_MHz": 135}, "Ir2": {"Vzz_1e21_V_per_m2": -19.5, "asymmetry": 0.82, "Vzz_axis": "at right angles to c", "isotope": "191Ir", "quadrupole_coupling_size_MHz": 385, "highest_NQR_line_MHz": 213}, "Ge": {"Vzz_1e21_V_per_m2": -0.71, "asymmetry": 0.0, "isotope": "73Ge", "quadrupole_coupling_size_MHz": 3.36, "highest_NQR_line_MHz": 0.559}, "Si": {"Vzz_1e21_V_per_m2": -1.96, "asymmetry": 0.24}}}, "ground_state": {"method": "r²SCAN", "program": "dft", "energy_above_hull_meV_per_atom": 85, "magnetic_order": "none"}, "notes_on_the_results": {"notes": ["By Löwdin's projections in the DFT code, Ir1's d orbitals hold 8.11 electrons, and dxy + dx²−y² − (dxz + dyz)/2 − dz² is −0.07, with z along the axis of Vzz; Ir2's d orbitals hold 8.09 electrons, and dxy + dx²−y² − (dxz + dyz)/2 − dz² is −0.13, with z along the axis of Vzz. These counts move charge from anions to cations, so they compare only between sites with like neighbours, and to about 0.03 electron. A positive imbalance makes Vzz more positive, but uneven p orbitals, which aren't counted, often outweigh it.", "The gradient at Ir1 and Ir2 is less sure than the known error says.", "At Sc, Ge and Si, a coarser mesh of k-points may change the gradient by up to a quarter, or by 0.04 × 10²¹ V/m² where it is small.", "Where the asymmetry is near 1, Vzz's sign and axis say little."]}, "run_times": {"this_property": ["r²SCAN single point with electric field gradients (20 atoms, 600 k-points): 3.2 min on 4 vCPUs (Intel Xeon).", "r²SCAN single point with electric field gradients on a coarser k-mesh as a check (20 atoms, 288 k-points): 30 s on 4 vCPUs (Intel Xeon).", "r²SCAN single point (20 atoms, 288 k-points): 23 s on 16 vCPUs (Intel Xeon).", "Together these used 21 vCPU-minutes."]}}